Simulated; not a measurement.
{"formula": "SrScSi4", "space_group": "Pbam", "property": "Bader charges", "method": {"name": "r²SCAN, with Bader's analysis of the density", "program": "our DFT code", "known_error": "In our tests on over 100 crystals, our DFT code's and VASP's mean charges of an element differed by 0.01 e in the median, and by about 0.3 e at most, in perchlorates, where our DFT code's match a calculation with all the electrons."}, "notes": ["Sites are numbered by element in the order of the structure's list, and are given only where an element's atoms differ by 0.05 e or more.", "A Bader charge is not an oxidation state: in a salt it's usually smaller, and in an alloy it also counts how the atoms share the space.", "Our own script averages the atoms' charges, and gives any maximum of the density on a bond between two like atoms of a non-metal or metalloid to those atoms.", "Electrons between the atoms, as in an electride, count as an atom's unless the density has a maximum there."], "structure": {"cell": {"a": 7.782, "b": 15.262, "c": 4.087}, "sites": [["Sr", "4g", 0.1209, 0.1524, 0], ["Sc", "4g", 0.1277, 0.4134, 0], ["Si", "4h", 0.0286, 0.6927, 0.5], ["Si", "4h", 0.128, 0.9558, 0.5], ["Si", "4h", 0.1234, 0.5454, 0.5], ["Si", "4h", 0.2263, 0.8076, 0.5]], "relaxed_in": "r²SCAN", "starting_structure": "a calculated one from the Alexandria database"}, "values": {"mean_charges_e": {"Sr": 1.37, "Sc": 1.46, "Si": -0.71}, "charges_of_unlike_sites_e": {"Si1": -0.67, "Si2": -0.65, "Si3": -0.84, "Si4": -0.67}, "mean_basin_volumes_Å3": {"Sr": 19.0, "Sc": 11.6, "Si": 22.7}}, "ground_state": {"method": "r²SCAN", "program": "our DFT code", "energy_above_hull_meV_per_atom": 103, "magnetic_order": "none"}, "run_times": {"this_property": ["Our DFT code, r²SCAN single point with Bader charges (24 atoms, 210 k-points): 28 s on 16 vCPUs (Intel Xeon)."]}}